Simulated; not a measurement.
{"formula": "Ag3Zn2", "space_group": "I4/mmm", "property": "relaxed structure and formation energy", "method": {"name": "r²SCAN", "program": "dft", "known_error": "On alloys and other crystals with few anions or none in our tests, it missed measured formation enthalpies by 0.05 eV per atom and volumes by 1.5% on average. Its competing phases and elements may have used any of our builds. Put on one zero, their energies agreed within 0.13 meV per atom in nine of ten, but about one magnetic run in fifty ended in another state."}, "notes": ["A learned potential took the relaxation's first steps, and DFT finished it. No distortion of lower symmetry was looked for, except any that an order of spins or orbitals brings, so the crystal may be unstable against one.", "The hull is built from a list of measured and predicted phases of these elements, in the same method. Most of those were relaxed by a learned potential and then loosely by DFT, which in a few left the potential's cell as it was.", "In our tests the cohesive energies of 22 transition metals missed by 0.4 eV per atom on average, and a compound carries its elements' errors in proportion.", "The states at the Fermi level are averaged over about 0.1 eV.", "A label such as Ag1 counts that element's sites, in the structure's order.", "The formation energy is relative to fcc Ag and hcp Zn."], "values": {"formation_energy_eV_per_atom": -0.028, "energy_above_hull_meV_per_atom": 14, "cohesive_energy_eV_per_atom": 2.34, "band_gap_eV": 0.0, "states_at_fermi_level_per_eV_per_atom": 0.26, "unenhanced_sommerfeld_coefficient_mJ_per_K2_per_mol_of_atoms": 0.61, "density_g_per_cm3": 9.5, "volume_Å3_per_atom": 15.88, "magnetic_order": "none", "dimensions_of_bonding": 3, "is_polar": false, "nearest_neighbours_Å": {"Ag–Zn": 2.72}, "neighbours": {"Ag1": "8 Zn at 2.74 Å and 4 Ag at 2.97 Å [cuboctahedron]", "Ag2": "4 Zn at 2.72 Å and 8 Ag (4 at 2.91 and 4 at 2.97 Å) [cuboctahedron]", "Zn": "8 Ag (4 at 2.72 and 4 at 2.74 Å) and 4 Zn at 2.97 Å [cuboctahedron]"}, "lowest_mixture_of_other_formulas": [{"formula": "Ag2Zn", "space_group": "P-62m", "share_of_atoms": 0.675, "formation_energy_eV_per_atom": -0.038, "structure_is_from": "Alexandria"}, {"formula": "Ag6Zn7", "space_group": "R-3m", "share_of_atoms": 0.325, "formation_energy_eV_per_atom": -0.052, "structure_is_from": "Alexandria"}], "energy_above_that_mixture_meV_per_atom": 14}, "structure": {"cell": {"a": 2.972, "c": 17.982}, "sites": [["Ag", "2a", 0, 0, 0], ["Ag", "4e", 0, 0, 0.194], ["Zn", "4e", 0, 0, 0.402]], "relaxed_in": "r²SCAN", "before_relaxation": {"source": "a calculated one from the Alexandria database", "space_group": "I4/mmm", "cell": {"a": 2.928, "c": 19.313}, "sites": [["Ag", "2a", 0, 0, 0], ["Ag", "4e", 0, 0, 0.1949], ["Zn", "4e", 0, 0, 0.4012]]}}, "notes_on_the_results": {"notes": ["Another structure of this formula, one from Alexandria in space group Fdd2, lies 8 meV per atom above the crystal.", "No lower state came from starting with parallel spins."]}, "run_times": {"relaxation_and_ground_state": ["The learned potential PET-MAD, first guess at the structure, which DFT may not use (5 atoms): 9 s on 4 vCPUs (AMD EPYC).", "r²SCAN single point, 5 runs (5 atoms): from 6 s (400 k-points, light settings) to 12 s (1,152 k-points) on 4 vCPUs (Intel Xeon), summing to 43 s.", "r²SCAN relaxation, 2 runs (5 atoms): 16 s (484 k-points, 8 steps) and 35 s (1,152 k-points, 7 steps) on 4 vCPUs (Intel Xeon).", "r²SCAN single point with band energies (5 atoms, 675 k-points, bands at 245 k-points): 19 s on 4 vCPUs (Intel Xeon).", "Together these used 8.1 vCPU-minutes."]}}